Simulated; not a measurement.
{"formula": "Cr2CoRu", "space_group": "Pmmm", "property": "optical response and colour of a metal", "method": {"name": "r²SCAN", "program": "dft", "known_error": "In our tests on 21 metals, its reflectance near 633 nm missed the measured one by 4 percentage points in the median, but by 19 to 28 in copper, TiN and AuAl₂, and in an earlier test by 38 in VN."}, "notes": ["The spectrum is that of independent particles, without local fields or spin–orbit coupling. The free electrons' damping isn't calculated, but taken as 0.1 eV. The transitions between bands are smeared by 0.1 eV, and their lifetimes, which would smooth peaks and dips, are left out.", "A reflectance is a flat surface's at normal incidence, and the colour is that of its mirror reflection in daylight. They and ε are means over polarisations. The film is free-standing and has that mean ε, and the sunlight is AM1.5G. The sphere is far smaller than the wavelength, and a value for a range is a mean over photon energy.", "These are the figures of the magnetic order that is given, and can change much with that order. The plasma energy and colour can be far off if the moments are false.", "The lowest plasmon is taken as the first energy at which ε₁ rises through zero with an ε₂ under 2, or under 5 if that zero is sharp. The strongest peak of energy loss can lie far higher. Over 8 eV ε₁ often grazes zero, so the plasmon can be many eV wide, and another zero could have counted. Its energy hasn't been tested against measurement.", "The remaining notes are on the crystal's structure and ground state.", "r²SCAN puts the magnetic metals Cr, Fe and Co too low in energy beside many of their compounds, so one that has been made can seem unstable, most of all where that element is among its competing phases.", "r²SCAN can give a metal moments that are too large, or that the real one lacks, and can choose the wrong order.", "r²SCAN's large moments on Cr made several metals' volumes over 5% too large in our tests."], "caution": "The crystal's structure or ground state is in some doubt; see the notes after the results.", "values": {"unscreened_plasma_energy_of_free_electrons_eV": 4.79, "least_unscreened_plasma_energy_over_polarisations_eV": 4.31, "polarisation_of_plasmon_and_onset": "along b", "lowest_plasmon_eV": 10.04, "interband_onset_eV": null, "reflectance_percent": {"450 nm": 60, "550 nm": 60, "633 nm": 60, "650 nm": 60}, "permittivity_at_633_nm": {"ε1": 4.4, "ε2": 33}, "interband_ε2": {"0.5 eV": 71, "0.75 eV": 42, "1 eV": 26, "1.25 eV": 26, "1.5 eV": 30, "2 eV": 33, "3 eV": 23, "5 eV": 10}, "colour_CIELAB": {"L*": 82, "a*": 0, "b*": 0, "C*": 0}, "sunlight_absorbed_by_an_opaque_piece_percent": 39, "daylight_through_a_10_nm_film_percent": 13, "width_of_hyperbolic_range_eV": 0.0, "absorption_of_a_small_sphere_in_water_um2_per_um3": {"400 to 700 nm": 9.3, "700 to 1350 nm": 4.3}, "mean_interband_ε2_from_800_to_2500_nm": 36}, "structure": {"cell": {"a": 2.965, "b": 4.102, "c": 4.209}, "sites": [["Cr", "1a", 0, 0, 0], ["Cr", "1f", 0.5, 0.5, 0], ["Co", "1d", 0.5, 0, 0.5], ["Ru", "1g", 0, 0.5, 0.5]], "relaxed_in": "r²SCAN", "starting_structure": "a calculated one from the Alexandria database"}, "ground_state": {"method": "r²SCAN", "program": "dft", "energy_above_hull_meV_per_atom": 159, "magnetic_order": "ferrimagnetic", "kind_of_order_is_decided_in_this_method": false}, "notes_on_the_results": {"notes": ["The free electrons' plasma energy is 4.79 eV (4.9 along a, 5.1 along b and 4.3 along c). The plasmon is given for light polarised along b, where the crystal conducts best. That polarisation's ε₁ first rises through zero at 1.07 eV, but with an ε₂ of 23 that is too damped to count as a plasmon. The lowest zero that is sharp, or has little loss, is the plasmon at 10.04 eV.", "Up to 8 eV, the mean ε₂ of the transitions between bands has a local peak of 34 at 1.8 eV. For light polarised along b, the ε₂ of the transitions between bands is already over 1 at 0.3 eV, the lowest energy that is looked at, so no onset is given. A clear window, in which it stays under 1 just above the plasmon, is looked for only where the plasmon lies under 5 eV.", "At 633 nm, depending on the polarisation, it reflects 59% along a, 62% along b and 59% along c, a contrast of 3 points.", "The absorption of a small sphere of it in water has no strong, clear peak between 0.5 and 5 eV, but rises to 49 μm² per μm³ by 5 eV. The sphere's plasmon needs ε₁ near −3.5 and a small ε₂.", "From 2.25 eV to 2.59 eV, ε₁ is negative for one polarisation and positive for another, and that is the widest of several such stretches. But to count as hyperbolic it has to be larger in size than ε₂ in both, and no such range is 0.05 eV wide. Within that stretch it comes nearest at 2.32 eV, where ε is 1.6 + 28i along a, −1.8 + 32i along b and 0.75 + 30i along c.", "The remaining notes are on the crystal's structure and ground state.", "The crystal's relaxation moved far from the starting structure.", "The crystal's relaxation began in space group P4/mmm with 4 atoms in the primitive cell, and didn't keep that symmetry.", "The magnetic order is undecided, since the runs disagree on how the lowest states rank.", "The ground state leaves out spin–orbit coupling, which is strong on Ru, and can change or remove the moments, and with them the order and any gap."]}, "run_times": {"this_property": ["r²SCAN single point with independent-particle optics (4 atoms, 3,872 k-points, 968-point k-mesh for the optics, 70 bands, k·p interpolation between the k-points, spin-polarised): 47 s on 16 vCPUs (Intel Xeon)."]}}